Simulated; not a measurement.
{"formula": "GeVO4", "space_group": "I-4", "property": "lattice thermal conductivity", "of": {"temperature_K": 300}, "method": {"name": "the phonons' Boltzmann equation with three-phonon, four-phonon and isotope scattering but none by spins, and wave-like tunnelling between branches, on forces from r²SCAN+U", "program": "The DFT code, phono3py 4.13 and FourPhonon 1.3, with our own scripts for the force constants and the isotopes' scattering", "known_error": "In our test of r²SCAN near 300 K on 44 crystals that are bonded in three dimensions, it lay typically 13% above single crystals' measured values and 50% above polycrystals', and one in ten was off by a factor of 2. None of those was a metal or a magnet, or held hydrogen. Our tests used an earlier version of our scripts."}, "notes": ["The crystal is taken as perfectly ordered, and any mixing of its elements on one kind of site, as in a solid solution, would usually lower the conductivity, and greatly if their masses differ widely.", "The conductivity is a mean over directions, for the perfect lattice as it is at 0 K, whether or not that survives to this temperature.", "The force constants were fitted to the forces in 244 randomly displaced supercells, with Born charges found by perturbation theory with PBEsol+U, on the crystal as relaxed in that, with a U of 2.4 eV on V.", "The forces are those of the ferromagnetic state that was calculated, at 0 K. Heat that the spins carry is left out, and so is their scattering of phonons. That scattering would lower the lattice's part, above all where the spins are disordered. In our test at 300 K, MnF₂, MnO and MnTe, and NiO and Fe₂O₃ with a U, came out at 0.7 to 1.4 times their measured conductivities, but Cr₂O₃ at 3.4 times.", "The strongest bonds set the cubic forces' share, which says little of a loosely held atom.", "The carriers' medians are weighted by the heat that each mode carries, and that of the free path needn't be the product of the other two. These medians follow whichever modes still carry the heat, so more scattering can raise them.", "Branches are counted from the lowest at each wavevector.", "The phonons' mesh has 2,366 wavevectors, and a listed mode's share of the heat is that of all its equivalent wavevectors together. The modes nearest Γ also stand for the longer waves that the mesh misses, so their shares, and those of the lowest frequencies, depend on the mesh. The four-phonon rates are sampled at random, so the lifetime and share of a mode that is scattered mostly that way can be far off.", "Tunnelling between branches is in the conductivity, and is left out of the shares of the heat and of the medians.", "The heat capacity and the diffusivity too are the vibrations' alone.", "Wavevectors q are in the reciprocal axes of the conventional cell.", "The remaining notes are on the crystal's structure and ground state.", "r²SCAN+U can choose the wrong magnetic order, or give one to a crystal that really has none.", "A U can give moments to a compound with one d electron that really has none, as it does the metal SrVO₃, and VO₂, whose ions really pair."], "caution": "The crystal's structure or ground state is in some doubt; see the notes after the results.", "values": {"conductivity_W_per_m_K": 5.6, "conductivity_by_axis_W_per_m_K": {"a": 6.3, "b": 6.3, "c": 4.2}, "isotopically_pure_conductivity_W_per_m_K": 5.6, "conductivity_in_100_nm_grains_W_per_m_K": 4.4, "conductivity_by_axis_within_one_100_nm_grain_W_per_m_K": {"a": 4.9, "b": 4.9, "c": 3.5}, "frequency_below_which_heat_is_carried_in_100_nm_grains_cm-1": {"50%": 71, "90%": 215}, "percent_of_heat_by_the_lowest_three_branches_in_100_nm_grains": 80, "lattice_thermal_diffusivity_mm2_per_s": 3.3, "isochoric_heat_capacity_MJ_per_m3_K": 1.67, "heat_carriers": {"median_free_path_nm": null, "median_speed_km_per_s": 2.9, "median_lifetime_ps": null, "percent_of_heat_capacity_that_carries_half_the_heat": null}, "frequency_below_which_heat_is_carried_cm-1": {"50%": 61, "90%": 183}, "percent_of_heat_by_frequency_cm-1": {"0 to 25": 14, "25 to 50": 25, "50 to 75": 23, "75 to 100": 13, "100 to 125": 7, "125 to 150": 4, "150 to 175": 3, "175 to 200": 2, "200 to 225": 2, "225 to 250": 2, "over 250": 5}, "percent_of_heat_by_branch": {"1": 18, "2": 33, "3": 33, "4": 3, "5": 3, "6": 3, "7 to 18": 6}, "modes_that_carry_the_most_heat": [{"branch": 3, "at": "q = (1/13, 0, 0)", "equivalent_wavevectors": 4, "frequency_cm-1": 19, "speed_km_per_s": 3.7, "lifetime_ps": null, "percent_of_heat": null}, {"branch": 3, "at": "q = (1/13, 0, 1/7)", "equivalent_wavevectors": 8, "frequency_cm-1": 30, "speed_km_per_s": 4.0, "lifetime_ps": null, "percent_of_heat": null}, {"branch": 2, "at": "q = (1/13, 0, 1/7)", "equivalent_wavevectors": 8, "frequency_cm-1": 19, "speed_km_per_s": 2.7, "lifetime_ps": null, "percent_of_heat": null}, {"branch": 3, "at": "q = (1/13, 1/13, 0)", "equivalent_wavevectors": 4, "frequency_cm-1": 22, "speed_km_per_s": 3.4, "lifetime_ps": null, "percent_of_heat": null}, {"branch": 2, "at": "q = (1/13, 1/13, 0)", "equivalent_wavevectors": 4, "frequency_cm-1": 17, "speed_km_per_s": 3.4, "lifetime_ps": null, "percent_of_heat": null}, {"branch": 2, "at": "q = (1/13, 0, 0)", "equivalent_wavevectors": 4, "frequency_cm-1": 9, "speed_km_per_s": 2.0, "lifetime_ps": null, "percent_of_heat": null}, {"branch": 2, "at": "q = (1/13, 1/13, 1/7)", "equivalent_wavevectors": 8, "frequency_cm-1": 23, "speed_km_per_s": 2.7, "lifetime_ps": null, "percent_of_heat": null}, {"branch": 3, "at": "q = (0, 0, 1/7)", "equivalent_wavevectors": 2, "frequency_cm-1": 27, "speed_km_per_s": 4.6, "lifetime_ps": null, "percent_of_heat": null}], "heat_capacity_weighted_anharmonic_linewidth_percent_of_frequency": 2.6, "cubic_forces_at_classical_thermal_displacements_percent_of_harmonic": 16, "four_phonon_percent_of_heat_carrying_phonons_scattering": 38, "tunnelling_percent_of_conductivity": 4}, "structure": {"cell": {"a": 5.123, "c": 8.148}, "sites": [["Ge", "2a", 0, 0, 0], ["V", "2c", 0, 0.5, 0.25], ["O", "8g", 0.1291, 0.2517, 0.1201]], "relaxed_in": "r²SCAN+U (U = 1 eV on V)", "starting_structure": "a calculated one from the Alexandria database"}, "ground_state": {"method": "r²SCAN+U", "program": "dft", "energy_above_hull_meV_per_atom": 154, "magnetic_order": "ferromagnetic", "kind_of_order_is_decided_in_this_method": false}, "notes_on_the_results": {"notes": ["The isotopes' scattering is by Tamura's formula, with each atom's density of modes from our own sum over 55,555 wavevectors, in place of phono3py's widths.", "In a piezoelectric crystal single modes' lifetimes are sensitive to the dynamical quadrupoles, which are left out. So the listed modes have no lifetimes or shares of the heat, and only the speed is given for the carriers.", "The conductivity would be 78% higher without four-phonon scattering, and 1% lower in the relaxation-time approximation. The rise without four-phonon scattering is more than those collisions' share suggests, partly since it rests on modes with little other scattering, which are sampled coarsely.", "Our own correction for the longest sound waves, which phono3py's mesh samples poorly, gives 5% of the conductivity.", "The grains' walls are taken to scatter every phonon. The conductivity in grains includes 0.21 W/(m K) of tunnelling, which was calculated again with the walls' scattering added to the modes' widths. The values by axis within one grain include tunnelling.", "Tunnelling isn't calculated again for the mean values without four-phonon scattering and with one isotope of each element, but is held at 0.20 W/(m K).", "By the fitted force constants, the lowest optical mode at Γ is 137 cm⁻¹, with 94% of its kinetic energy on O; and the lowest mode of the waves that double the cell, at q = (1/2, 0, 1/2), is 33 cm⁻¹, with 40% of its kinetic energy on Ge, 38% on O and 22% on V. Under 40 cm⁻¹ the fit can be off by tens of cm⁻¹, and can hide a weak instability. A mode can be low because its atoms are heavy, so these shares needn't show which atom is held most loosely.", "A separate calculation of its harmonic spectrum, by frozen waves, found no imaginary mode at its own wavevectors.", "The remaining notes are on the crystal's structure and ground state.", "Another structure of this formula, one built by analogy in space group Cmmm, lies 148 meV per atom below the crystal.", "The magnetic order is undecided, since the lowest states are too close to rank with confidence.", "The gap depends on the order: in r²SCAN+U and on the same k-points, another state, with opposed spins and no net moment, has a gap that is 0.16 eV wider."]}, "run_times": {"this_property": ["Drawing of randomly displaced supercells: 1 s on 4 vCPUs (AMD EPYC).", "r²SCAN+U single point, 114 runs (spin-polarised): from 7 s (24 atoms, 16 k-points) to 44 s (30 atoms, 12 k-points) on 16 vCPUs, summing to 30 min.", "r²SCAN+U single point, 134 runs (spin-polarised): from 20 s (18 atoms, 16 k-points) to 56 s (24 atoms, 12 k-points) on 4 vCPUs (Intel Xeon), summing to 69 min.", "PBEsol+U single point, 5 runs (6 atoms, spin-polarised): from 4 s (5×5×5 k-mesh) to 9 s (7×7×7 k-mesh) on 4 vCPUs, summing to 31 s.", "PBEsol+U search for the lowest filling of the orbitals, 2 runs (6 atoms, 3×3×3 k-mesh, spin-polarised, light settings): 3 to 17 s each on 4 vCPUs (Intel Xeon).", "PBEsol+U relaxation (6 atoms, 5×5×5 k-mesh, spin-polarised, 5 steps): 12 s on 4 vCPUs (Intel Xeon).", "PBEsol+U single point with band energies, 2 runs (6 atoms, 7×7×7 k-mesh, spin-polarised): 10 s (bands at 8 k-points) and 28 s (bands at 81 k-points) on 4 vCPUs (Intel Xeon).", "PBEsol+U DFPT permittivity and Born charges with their ground state (6 atoms, 6×6×6 k-mesh, further k-points of its own for the field's response, spin-polarised): 9 s on 16 vCPUs (AMD EPYC).", "phono3py and FourPhonon, phonon Boltzmann transport with three-phonon scattering and randomly sampled four-phonon processes, after a fit of force constants to given forces (6 atoms, 2,366 three-phonon q-points): 8.8 min on 16 vCPUs (Intel Xeon).", "Together these used 15 vCPU-hours."]}}